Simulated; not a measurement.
{"formula": "WSeS", "space_group": "P-6m2", "property": "self-trapping of a carrier as a small polaron", "of": {"carrier": "hole"}, "method": {"name": "r²SCAN+rVV10 supercell at one k-point, searched from several distortions in PBEsol, with the carrier's self-interaction avoided by taking its energy from an orbital of the distorted, neutral cell and its forces from a run with a twentieth of it", "program": "VASP 6.6.1, with our DFT code for the permittivities", "known_error": "In 34 cases in oxides and halides, of which only three were free holes, it agreed with measurement on whether a carrier traps itself."}, "notes": ["A starting distortion around a single atom was calculated for W, Se and S.", "The values leave out spin–orbit coupling.", "The remaining notes are on the crystal's structure and ground state.", "With spin–orbit coupling a gap in r²SCAN+rVV10 is usually too narrow, so it needn't be nearer the real one than the gap without."], "caution": "The crystal's structure or ground state is in some doubt; see the notes after the results.", "values": {"trapping_energy_eV": 0.0}, "structure": {"cell": {"a": 3.232, "c": 12.826}, "sites": [["W", "1a", 0, 0, 0], ["W", "1d", "1/3", "2/3", 0.5], ["Se", "2g", 0, 0, 0.3682], ["S", "2h", "1/3", "2/3", 0.1203]], "relaxed_in": "r²SCAN+rVV10", "starting_structure": "a calculated one from the Alexandria database"}, "ground_state": {"method": "r²SCAN+rVV10", "program": "our DFT code", "energy_above_hull_meV_per_atom": 13, "magnetic_order": "none"}, "notes_on_the_results": {"notes": ["The supercell has 54 atoms, and its images lie 9.7 Å apart. In that cell, at one mean-value k-point, away from Γ, VASP relaxed seven starting distortions with PBEsol, in which none bound the hole, and then the likeliest of them with r²SCAN+rVV10. In r²SCAN+rVV10, at that k-point, the undistorted cell's highest filled orbital is 74% on W, 14% on Se and 13% on S, counting only what lies within spheres about the atoms.", "No self-trapped hole was found. From the likeliest starting structure it spread too far to count as localised in both functionals, even when the forces that it exerts on the atoms were artificially increased. So the trapping energy is given as 0. A large polaron, wider than the cell, isn't ruled out.", "The remaining notes are on the crystal's structure and ground state.", "The crystal's relaxation began in space group P3m1 with 6 atoms in the primitive cell, and ended within 0.03 Å of the higher symmetry of space group P-6m2.", "At its size, the gap in r²SCAN+rVV10 is typically 20 to 40% too narrow, by our tests, and can be under half the real one."]}, "run_times": {"this_property": ["Our DFT code, r²SCAN single point, 2 runs (6 atoms): 5 s (98 k-points) and 6 s (432 k-points) on 4 vCPUs (AMD EPYC).", "Our DFT code, r²SCAN single point with band energies, 2 runs (6 atoms, 300 k-points): 8 s (bands at 12 k-points) and 14 s (bands at 124 k-points) on 4 vCPUs (AMD EPYC).", "Our DFT code, r²SCAN DFPT Γ-point phonons, permittivity and Born charges with their ground state (6 atoms, 300 k-points, further k-points of its own for the field's response): 20 s on 16 vCPUs (AMD EPYC)."]}}